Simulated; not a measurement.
{"formula": "Sm2UO6", "space_group": "Immm", "property": "effective masses", "method": {"name": "r²SCAN without spin–orbit coupling or phonons, as the bare bands' conductivity masses, averaged over each edge's carriers at 300 K", "program": "Our DFT code and BoltzTraP2 26.3.1"}, "notes": ["A carrier's mass is the harmonic mean over directions.", "The distance to the next band is the least at one k-point, among the states within 0.1 eV of the edge.", "Real 4f levels, which are left out, can lie within the gap, and then take the place of a band edge.", "Values are capped at 50 mₑ. A heavier mass is only rough, and the interpolation's noise can make it far too light.", "In reality an actinide's 5f bands are much changed by spin–orbit coupling and by correlation, which are left out, so the figures for any edge that is made of them are only a rough guide.", "Coordinates of k are in the reciprocal axes of the conventional cell.", "The remaining notes are on the crystal's structure and ground state.", "Sm is calculated as trivalent, with its 4f electrons held in the core, so their moment and levels are left out. Its PAW file is pslibrary's, regenerated with an added f projector that was set by agreement with VASP.", "Sm's empty 4f level may really lie below the conduction band, and narrow the gap.", "Where empty 5f levels set the gap, that in r²SCAN can be far narrower than a hybrid functional's, and we haven't tested it against measurement.", "With spin–orbit coupling a gap in r²SCAN is usually too narrow, so it needn't be nearer the real one than the gap without.", "The ground state's values with spin–orbit coupling are our DFT code's without it, plus the changes that VASP finds in r²SCAN, since our DFT code can't add it with our PAW files that hold 4f electrons in the core."], "caution": "Some of these results are doubtful; see the notes after them.", "structure": {"cell": {"a": 3.874, "b": 5.43, "c": 11.244}, "sites": [["Sm", "4i", 0, 0, 0.3345], ["U", "2a", 0, 0, 0], ["O", "4h", 0, 0.2728, 0.5], ["O", "8l", 0, 0.2376, 0.1532]], "relaxed_in": "r²SCAN", "starting_structure": "a calculated one from the Alexandria database"}, "values": {"electron_mass_mₑ": 4.0, "electron_masses_by_direction_mₑ": {"along a": 1.4, "along b": 31, "along c": "over 50"}, "electron_density_of_states_mass_mₑ": 11, "effective_density_of_conduction_states_at_300_K_per_cm3": 8.7e+20, "conduction_bottom_at": "zone-boundary point k = (0.5, 0, 0.5)", "distance_to_the_next_conduction_band_eV": 0.4, "hole_mass_mₑ": 1.6, "hole_masses_by_direction_mₑ": {"along a": 1.1, "along b": 1.9, "along c": 2.4}, "hole_density_of_states_mass_mₑ": 2.7, "effective_density_of_valence_states_at_300_K_per_cm3": 1.1e+20, "valence_top_at": "near k = (0.39, 0, 0)", "distance_to_the_next_valence_band_eV": 0.34}, "ground_state": {"method": "r²SCAN", "program": "our DFT code", "energy_above_hull_meV_per_atom": 0, "magnetic_order_without_4f_moments": "none"}, "notes_on_the_results": {"notes": ["Electrons, whose edge lies at the zone-boundary point k = (0.5, 0, 0.5): 1.40 mₑ along a, 31.0 along b and 1200 along c, with a harmonic mean of 4.02. Their density-of-states mass, with all bands and valleys, is 10.6 mₑ. At the edge's own wavevector, the next band lies 0.52 eV higher. Among the states within 0.1 eV of the edge, that vertical distance falls to about 0.40 eV.", "The remaining notes are on the crystal's structure and ground state.", "The ground state's band edges weren't searched for again with spin–orbit coupling, so its gap with that may be too wide."], "on_the_method": {"known_error": "We have no test on bands as narrow as its electrons', whose masses depend strongly on the functional, and whose real carriers often hop as small polarons."}}, "run_times": {"this_property": ["Our DFT code, r²SCAN single point with band energies, 2 runs (9 atoms, 72 k-points): 6 s (bands at 1 k-point) and 9 s (bands at 77 k-points) on 4 vCPUs (Intel Xeon).", "Our DFT code, r²SCAN single point with band energies, 4 runs (9 atoms, 72 k-points): from 9 s (bands at 280 k-points) to 15 s (bands at 320 k-points) on 16 vCPUs (Intel Xeon), summing to 47 s.", "BoltzTraP2, band interpolation and Boltzmann transport (9 atoms, 4 bands, 573 irreducible k-points): 7 s on 4 vCPUs (AMD EPYC).", "Together these used 14 vCPU-minutes."]}}